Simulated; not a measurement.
{"formula": "GeSiSe3", "space_group": "C2/m", "property": "point defect", "of": {"defect": "V on Ge's site"}, "method": {"name": "r²SCAN+rVV10 supercell at one k-point, searched from several starting structures in PBEsol, corrected for its size, and set against HSE06's band edges", "program": "VASP 6.6.1, with our DFT code for the band edges and the permittivity, and pydefect 0.10.1 for the correction", "known_error": "Twenty-nine levels of Ti to Cu, nearly all in tetrahedral semiconductors, were 0.2 eV from measured ones on average, but both in gaps of over 3.5 eV were 0.8 too high; formation energies were 0.5 eV off for Schottky and Frenkel pairs, nearly all in halides, and a like calculation of neutral oxygen vacancies was 0.8 eV off."}, "notes": ["Charges from +4 to −3 were calculated, in a supercell of 50 atoms whose images lie 10.9 Å apart. There, at one mean-value k-point, away from Γ, VASP relaxed 42 defect structures with PBEsol, and then, with r²SCAN+rVV10, the best at each charge that the defect held. A relaxation stops, often at its first step in the second functional, once it is predicted to gain under 4 meV more in the first or 8 meV in the second, and that gain is counted. One that runs out of steps may have up to 50 meV left. The size correction (after Kumagai and Oba) uses a static permittivity of 7.3 to 11.8 by axis.", "Only the nearest neighbours are listed, so longer bonds may be left out."], "caution": "Some of these results are doubtful; see the notes after them.", "values": {"stable_charges": null, "transition_levels": null, "formation_energy_with_fermi_level_at_valence_band_top_eV": null, "formation_energy_with_fermi_level_in_mid_gap_eV": null}, "structure": {"cell": {"a": 11.943, "b": 3.627, "c": 11.646, "beta": 91.08}, "sites": [["Ge", "4i", 0.101, 0, 0.1245], ["Si", "4i", 0.3911, 0, 0.296], ["Se", "4i", 0.1478, 0, 0.5868], ["Se", "4i", 0.312, 0, 0.1205], ["Se", "4i", 0.4155, 0, 0.7193]], "relaxed_in": "r²SCAN+rVV10", "starting_structure": "a calculated one from the Alexandria database"}, "ground_state": {"method": "r²SCAN+rVV10", "program": "our DFT code", "energy_above_hull_meV_per_atom": 63, "magnetic_order": "none"}, "notes_on_the_results": {"notes": ["The band edges are HSE06's, by our DFT code, 1.5 eV apart. Aligned by the mean electrostatic potential, HSE06's valence-band top lies 0.28 eV below r²SCAN+rVV10's, and its conduction-band bottom 0.21 eV above r²SCAN+rVV10's, whose gap is 1.05 eV with the supercell's settings. Unless it is said below, a deep level stays put while those edges move, so its depth changes by that edge's shift.", "The defect's levels aren't settled, since at a charge of +4, −2 and −3 the whole cell rearranged. Started from the same rearrangement, the perfect supercell gains nothing that matters in PBEsol, so the rearrangement is the defect's own, and reaches too far for this cell.", "The study goes on without counting those runs of the defect, so none of the numbers below is settled. That leaves no calculated state at a charge of +4 and −3, though one there may be stable. It may lie far lower, so any formation energy below may be far too high, and any charge beyond those that were calculated is a guess. As the Fermi level rises through the gap, the defect's charge goes from 0 to −1. (0/−1) lies 1.37 eV above the valence-band top and 0.18 eV below the conduction-band bottom.", "At a charge of 0, with three unpaired electrons and 93% of the atoms' spin on one V, it has 5 Se at 2.65 to 2.72 Å and 1 Ge at 2.95 Å, where Ge had 3 Se at 2.52 to 2.58 Å, and lies 1.0 Å off the site, and 2 Se atoms have moved 0.8 Å towards the defect's site. At a charge of −1, with four unpaired electrons and 82% of the atoms' spin on one V, it has 5 Se at 2.65 to 2.73 Å and 1 Ge at 2.78 Å, where Ge had 3 Se at 2.52 to 2.58 Å, and lies 1.0 Å off the site, and 2 Se atoms have moved 0.8 Å towards the defect's site.", "Formation energy, not settled: 0.68 eV with the Fermi level in mid-gap (0.68 eV at the valence-band top and 0.51 eV at the conduction-band bottom), under the conditions of growth that favour the defect most, with chemical potentials, counted from the elements at 0 K, of −1.82 eV for V and 0.00 eV for Ge, in equilibrium with elemental Ge, solid GeSe from Alexandria and solid V₃Se₄ from the Materials Project. These energies put the crystal 63 meV per atom above its competing phases of other formulas, so it is taken as level with them, which narrows the chemical potentials' range or fixes them.", "At a charge of −1 the defect can capture a hole from the valence-band top, which frees 1.37 eV. Its luminescence isn't settled, since its levels aren't, so these numbers are only for information. The atoms then move, by 14.0 amu^½ Å in mass-weighted distance, and give 0.93 eV to phonons, so the emission peaks at 0.44 eV. Of that relaxation, 0.05 eV is the correction for the cell's size, mostly for the ions' polarisation beyond it. The motion and its forces are only those within the cell. By the forces that set off that motion, the phonons' mean energy is 11 meV, and so the Huang–Rhys factor is 85. That makes the band 0.24 eV wide at half its height in the cold, and 0.52 eV at 300 K. The two states' parabolas cross 0.05 eV up, which is the classical barrier to capture without light. Any error in HSE06's gap passes into these energies.", "At a charge of +4, 0, −1, −2 and −3 at least one starting structure didn't settle, or rearranged the whole cell, and is left out. Where V has a partly filled d or f shell, its levels are less sure, since r²SCAN misplaces such a shell.", "These further numbers aren't settled. States at a charge of −2 and −3 aren't counted, since the whole cell rearranged. If they are counted, then by r²SCAN+rVV10's own states, at +3, +2, +1, 0, −1, −2 and −3, the uncounted state at a charge of −2 misses being stable by 0.05 eV, and the uncounted state at a charge of −3 misses being stable by 1.56 eV.", "The remaining notes are on the crystal's structure and ground state.", "At its size, the gap in r²SCAN+rVV10 is typically 20 to 40% too narrow, by our tests, and can be under half the real one."]}, "run_times": {"this_property": ["Our DFT code, r²SCAN single point, 2 runs (10 atoms): 9 s (48 k-points) and 18 s (160 k-points) on 4 vCPUs (Intel Xeon 6975P-C).", "Our DFT code, r²SCAN single point with band energies, 3 runs (10 atoms, 48 k-points): from 9 s (bands at 10 k-points) to 17 s (bands at 31 k-points) on 4 vCPUs (Intel Xeon), summing to 42 s.", "Our DFT code, HSE06 single point with band energies (10 atoms, 96 k-points, bands at 2 k-points): 35 min on 16 vCPUs (AMD EPYC).", "Our DFT code, r²SCAN single point with band energies (10 atoms, 96 k-points, bands at 4 k-points): 15 s on 4 vCPUs (AMD EPYC).", "Our DFT code, r²SCAN DFPT Γ-point phonons, permittivity and Born charges with their ground state (10 atoms, 96 k-points, 324-point k-mesh for the density and further k-points of its own for the field's response): 1.9 min on 16 vCPUs (AMD EPYC).", "pydefect, finite-size charge corrections, 47 runs: 2 to 4 s each on 4 vCPUs, summing to 1.9 min.", "Its runs, timed or not, include those on the perfect crystal, and any on an element, but not those behind its hull of competing phases."]}}